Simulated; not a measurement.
{"formula": "K2BaUSe4", "space_group": "P2/m", "property": "band gap", "method": {"name": "HSE06, without phonons or spin–orbit coupling", "program": "dft", "known_error": "We have no test on such magnets, and in our tests on four magnetic dioxides of actinides HSE06 missed the measured gap by 0.3 eV on average."}, "notes": ["The least direct gap is taken within one spin.", "HSE06 with spin–orbit coupling isn't set up here for magnets.", "Spin–orbit coupling, which is left out, splits a partly filled f shell, and may change this gap markedly.", "Coordinates of k are in the reciprocal axes of the conventional cell.", "The remaining notes are on the crystal's structure and ground state.", "A partly filled 5f shell has several states in r²SCAN, and a calculation can end in one that is up to 0.1 eV per atom above the lowest, with another gap and another ranking of the magnetic orders.", "The ground state's moments on uranium are the spins alone, without the orbital moments that spin–orbit coupling brings. The real moments on uranium, and their order, may be quite different, or they may vanish.", "r²SCAN puts the filled 5f levels of uranium too high and the empty ones too low, so the real gap may be much wider than r²SCAN's.", "r²SCAN+rVV10 can choose the wrong magnetic order, or give one to a crystal that really has none."], "caution": "The crystal's structure or ground state is in some doubt; see the notes after the results.", "values": {"band_gap_eV": 2.29, "gap_type": "indirect", "valence_top_at": "Γ", "conduction_bottom_at": "zone-boundary point k = (0, 0.5, 0)", "least_direct_gap_eV": 2.51, "least_direct_gap_at": "zone-boundary point k = (0.5, 0, −0.5)", "band_gap_with_spin_orbit_eV": null}, "structure": {"cell": {"a": 7.842, "b": 4.426, "c": 7.922, "beta": 108.72}, "sites": [["K", "1a", 0, 0, 0], ["K", "1e", 0.5, 0.5, 0], ["Ba", "1f", 0, 0.5, 0.5], ["U", "1g", 0.5, 0, 0.5], ["Se", "2m", 0.2794, 0, 0.7167], ["Se", "2n", 0.2883, 0.5, 0.2893]], "relaxed_in": "r²SCAN+rVV10", "starting_structure": "a calculated one from the Alexandria database"}, "ground_state": {"method": "r²SCAN+rVV10", "program": "dft", "energy_above_hull_meV_per_atom": 32, "band_gap_eV": 0.53, "magnetic_order": "ferromagnetic", "kind_of_order_is_decided_in_this_method": false}, "notes_on_the_results": {"notes": ["Both edges belong to the majority spin.", "The remaining notes are on the crystal's structure and ground state.", "The magnetic order is undecided, since the lowest states are too close to rank with confidence.", "The magnetic order is in doubt, since the runs that ranked the orders may have filled the orbitals differently."]}, "run_times": {"this_property": ["HSE06 single point with band energies, 2 runs (8 atoms, 45 k-points, bands at 7 k-points, spin-polarised): 6.0 to 11 min each on 16 vCPUs.", "PBEsol+U single point, 2 runs (8 atoms, 12 k-points, spin-polarised): 15 to 62 s each on 4 vCPUs (Intel Xeon).", "PBEsol+U search for the lowest filling of the orbitals (8 atoms, 12 k-points, spin-polarised, light settings): 2.9 min on 4 vCPUs (Intel Xeon).", "Together these used 4.9 vCPU-hours."]}}